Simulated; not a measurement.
{"material": "amorphous SiO₂/largely crystalline HfO₂ with an oxide layer of 75% Sn and 25% Nb", "family": "dipole layers between amorphous silica and largely crystalline hafnia", "design": {"dopant": "Sn", "codopant": "Nb", "share": 25}, "added_cations_1e14_per_cm2": {"Nb": 1.81, "Sn": 5.44}, "method": "Learned potentials made this structure. NEP89 quenched the two films, and PET-MAD relaxed them, and then, with every mass set to 25 u, melted the middle of the stack at 5000 K, held it at 3200 K for 4.5 ps, cooled it to 1400 K in 9 ps and then to 100 K, and relaxed it. r²SCAN at 500 eV (PAW, Γ point, dipole correction) then relaxed it for up to 12 steps, towards 0.12 eV/Å. Atoms tagged 0 stayed where the potentials put them, and those tagged 2 moved as one body. The undoped stacks' and crystalline oxides' values were calculated beforehand in the DFT code, with the same PAW files. A threshold shift is the vacuum step of a blank, which is the same stack with a layer of HfO₂, less this stack's.", "check_against_measurements": "This method missed its check: for six elements, differences between mean shifts were 0.32 V off, where 0.25 was allowed and predicting no change gives 0.44. That supports a large change's direction, and not its size. The other quantities are unchecked. No measured shift was compared for Nb. No measured shift was compared for Sn.", "limits": "There is no silicon channel, gate metal or fixed charge, and the layer was put at the interface by hand. The potentials have no explicit long-range electrostatics. PET-MAD's energies favour large dipoles more than r²SCAN's do, so it probably exaggerates differences between layers. The slab's free faces can set its gap. The melt's height is fixed by an assumed volume for each oxide, which the added thickness mostly repeats.", "note": "This is one small glass. Its step scatters from glass to glass by 0.6 to 1.2 V, depending on the layer, so only the mean of many is a prediction. A state's shares are as the DFT code divides it among the atoms, and another division would give other shares.", "zero_of_the_shifts": "The blank only adds HfO₂ to HfO₂, which should shift nothing, yet its vacuum step lies 0.26 ± 0.05 V from that of the stack with no layer, for an unknown cause. So the zero of these shifts is unsure by about that much, and those from the blank were mostly more negative than the measured ones. This layer's mean shift is negative from the blank and positive from the stack with no layer, so the calculation doesn't show which way it moves a threshold.", "threshold_shift_of_all_cells_V": {"mean": -0.129, "standard_error": 0.076, "cells": 112, "mean_from_the_stack_with_no_layer": 0.129}, "r2SCAN": {"vacuum_step_hafnia_less_silica_eV": -0.644, "slab_gap_eV": 0.672, "highest_filled_state_shares": {"Si": 0.0, "O": 0.96, "Hf": 0.04, "Sn": 0.0, "Nb": 0.0}, "lowest_empty_state_shares": {"Si": 0.01, "O": 0.52, "Hf": 0.02, "Sn": 0.44, "Nb": 0.01}, "threshold_shift_V": -1.135, "largest_force_left_eV_per_angstrom": 1.206, "dopants": {"Nb": {"effective_coordination_number": 4.8, "oxygen_bond_angstrom": 1.931, "share_of_its_oxygens_on_Si": 0.4, "share_of_its_oxygens_on_Hf": 0.3}, "Sn": {"effective_coordination_number": 5.3, "oxygen_bond_angstrom": 2.052, "share_of_its_oxygens_on_Si": 0.2, "share_of_its_oxygens_on_Hf": 0.7}}, "Si_O_Si_bridges": 44, "oxygens_on_one_Si": 8, "O_O_bonds": 0}, "structure_from_the_learned_potentials": {"cell_angstrom": [10.5, 10.5, 30.0], "elements": "Si O O Si O O O O O O O O O O Si O O O O Si O Si O Si O O O Si O O Si O Si Si O O O O O Si O O Si Si Si Si Si O O O O O O Si Si O O O Si Si Si Si O O O O O O Si Si O O O O O Hf O O Hf Hf O O O Hf Hf O Hf O Hf O O Hf O O O O O O O O O O Hf Hf O Hf O Hf Hf Hf O O Hf O O O O O O O O Hf O O O O O O Hf O O Hf O Hf Hf O Hf O Hf Hf Hf O O O Sn Nb O O O O O Sn Nb O Sn O Sn O O O O O O O O O O Sn Sn", "tags": "0110000011001011011111110101001001100110111010111110011011000011000001101222211212122212221112222212212111211111211122111211212112221111222121221111111111111111111111111", "positions_angstrom": [[5.218, 5.362, 8.264], [1.456, 6.009, 11.609], [8.401, 3.759, 9.634], [4.324, 3.213, 6.376], [1.137, 1.319, 6.191], [6.629, 0.207, 6.394], [0.399, 10.289, 8.346], [4.559, 6.758, 7.706], [0.502, 4.406, 9.694], [3.974, 4.433, 11.585], [2.836, 3.386, 5.734], [2.194, 7.564, 6.921], [10.082, 7.624, 12.202], [7.838, 1.337, 8.511], [1.072, 2.921, 9.539], [9.474, 6.232, 10.259], [4.456, 1.588, 6.504], [9.379, 9.433, 10.37], [5.897, 6.335, 12.01], [8.202, 2.722, 15.302], [5.548, 5.315, 9.796], [4.468, 9.75, 9.753], [3.856, 0.333, 10.788], [6.971, 2.248, 12.345], [0.028, 6.51, 5.773], [9.457, 9.606, 13.36], [10.154, 7.907, 7.926], [1.844, 5.866, 13.202], [5.563, 3.87, 5.5], [4.366, 4.037, 7.798], [2.847, 3.399, 12.088], [4.326, 9.26, 6.553], [7.028, 4.199, 6.201], [9.512, 4.903, 9.365], [9.302, 5.224, 18.608], [3.38, 8.829, 8.918], [7.637, 2.713, 6.41], [5.296, 8.694, 10.714], [5.796, 1.118, 12.427], [1.472, 2.885, 6.47], [0.952, 8.037, 10.007], [7.586, 8.387, 11.823], [6.062, 7.948, 11.98], [0.607, 7.782, 6.603], [0.306, 6.897, 10.967], [0.201, 0.11, 6.724], [9.093, 8.907, 11.96], [6.422, 3.702, 11.834], [3.168, 6.826, 13.394], [7.654, 2.431, 13.78], [3.648, 10.078, 13.282], [1.792, 2.91, 8.062], [9.182, 0.542, 6.413], [5.485, 4.927, 11.36], [8.612, 2.13, 9.741], [9.522, 5.233, 7.823], [8.001, 1.708, 11.179], [3.445, 2.09, 12.801], [10.381, 8.952, 9.159], [7.81, 1.194, 6.909], [5.103, 0.162, 6.946], [3.623, 8.076, 7.492], [10.246, 1.954, 9.65], [8.645, 4.259, 15.422], [5.194, 0.178, 8.553], [0.514, 9.245, 5.889], [6.644, 5.122, 7.496], [0.252, 3.848, 5.997], [9.777, 5.136, 6.235], [4.214, 0.748, 12.336], [2.061, 2.769, 10.797], [8.309, 4.967, 5.514], [7.019, 1.948, 20.274], [5.388, 8.51, 22.676], [5.389, 5.791, 22.491], [1.891, 7.046, 24.073], [1.89, 5.792, 22.491], [3.574, 7.15, 20.734], [8.823, 6.156, 20.341], [5.386, 1.79, 24.065], [7.201, 9.919, 20.779], [3.636, 0.497, 24.429], [8.86, 2.498, 18.666], [7.137, 9.628, 22.962], [0.138, 4.383, 22.979], [1.885, 3.265, 22.683], [3.572, 8.472, 19.231], [7.134, 2.937, 24.499], [8.884, 1.79, 24.067], [8.887, 3.268, 22.686], [7.204, 7.652, 17.256], [3.574, 3.264, 19.185], [5.078, 1.854, 18.622], [7.137, 8.192, 24.495], [1.881, 0.542, 22.478], [8.892, 5.796, 22.498], [8.884, 0.543, 22.478], [1.89, 8.512, 22.675], [3.71, 3.711, 17.099], [0.135, 2.937, 24.5], [5.386, 0.539, 22.477], [0.2, 7.182, 20.632], [3.637, 4.38, 22.972], [1.809, 0.758, 20.305], [1.82, 7.324, 18.624], [5.378, 5.84, 20.383], [3.639, 8.194, 24.494], [1.844, 6.049, 20.452], [8.348, 5.854, 16.565], [0.076, 3.508, 19.036], [7.202, 4.814, 20.883], [6.884, 7.177, 20.268], [5.388, 7.044, 24.074], [1.828, 2.172, 18.66], [3.566, 1.808, 20.62], [3.555, 4.574, 20.87], [7.134, 0.496, 24.434], [3.641, 5.749, 24.446], [7.57, 0.104, 18.325], [0.199, 9.851, 20.823], [8.377, 7.236, 14.889], [3.638, 9.628, 22.958], [3.153, 6.202, 16.211], [1.93, 4.781, 18.89], [7.138, 5.749, 24.452], [2.067, 9.838, 18.86], [8.888, 8.515, 22.684], [0.084, 1.935, 20.47], [8.824, 0.855, 20.095], [5.388, 3.264, 22.68], [0.146, 5.75, 24.455], [1.884, 1.79, 24.066], [9.915, 10.5, 18.505], [5.359, 0.659, 20.282], [4.904, 5.444, 17.045], [6.044, 6.143, 15.556], [0.139, 9.63, 22.96], [0.133, 0.495, 24.435], [8.89, 7.047, 24.08], [0.262, 8.714, 19.114], [7.137, 4.382, 22.977], [10.288, 6.798, 16.636], [3.635, 2.938, 24.495], [0.142, 8.193, 24.494], [2.094, 2.42, 16.383], [8.713, 0.197, 16.669], [6.925, 4.688, 17.432], [1.713, 8.74, 14.816], [4.74, 6.815, 18.526], [0.12, 4.622, 20.81], [9.423, 1.651, 15.619], [6.849, 2.892, 18.372], [3.453, 8.486, 14.344], [3.616, 9.819, 20.861], [10.226, 8.078, 14.718], [7.163, 2.168, 16.455], [1.445, 5.798, 17.03], [5.595, 8.374, 13.478], [7.373, 9.934, 15.638], [8.931, 7.953, 19.181], [0.7, 6.291, 14.237], [9.964, 9.407, 16.239], [5.286, 4.353, 19.04], [5.247, 9.53, 18.944], [4.557, 8.671, 15.809], [2.08, 4.234, 13.259], [0.693, 3.911, 16.918], [6.54, 8.11, 15.344], [7.083, 8.706, 18.964]]}, "structure_after_r2SCAN": {"cell_angstrom": [10.5, 10.5, 30.0], "elements": "Si O O Si O O O O O O O O O O Si O O O O Si O Si O Si O O O Si O O Si O Si Si O O O O O Si O O Si Si Si Si Si O O O O O O Si Si O O O Si Si Si Si O O O O O O Si Si O O O O O Hf O O Hf Hf O O O Hf Hf O Hf O Hf O O Hf O O O O O O O O O O Hf Hf O Hf O Hf Hf Hf O O Hf O O O O O O O O Hf O O O O O O Hf O O Hf O Hf Hf O Hf O Hf Hf Hf O O O Sn Nb O O O O O Sn Nb O Sn O Sn O O O O O O O O O O Sn Sn", "tags": "0110000011001011011111110101001001100110111010111110011011000011000001101222211212122212221112222212212111211111211122111211212112221111222121221111111111111111111111111", "positions_angstrom": [[5.218, 5.362, 8.264], [1.102, 5.912, 11.71], [8.368, 3.779, 9.632], [4.324, 3.213, 6.376], [1.137, 1.319, 6.191], [6.629, 0.207, 6.394], [0.399, 10.289, 8.346], [4.559, 6.758, 7.706], [0.463, 4.473, 9.68], [3.921, 4.595, 11.695], [2.836, 3.386, 5.734], [2.194, 7.564, 6.921], [9.95, 7.812, 12.246], [7.838, 1.337, 8.511], [1.051, 2.996, 9.524], [9.321, 6.259, 10.29], [4.456, 1.588, 6.504], [9.302, 9.492, 10.263], [5.911, 6.412, 11.974], [8.399, 3.171, 14.894], [5.5, 5.304, 9.802], [4.46, 9.77, 9.715], [3.912, 0.365, 10.781], [6.96, 2.284, 12.235], [0.028, 6.51, 5.773], [9.408, 10.009, 13.111], [10.154, 7.907, 7.926], [1.709, 5.94, 13.211], [5.563, 3.87, 5.5], [4.366, 4.037, 7.798], [2.811, 3.5, 12.098], [4.326, 9.26, 6.553], [7.028, 4.199, 6.201], [9.46, 4.942, 9.366], [8.742, 5.707, 18.144], [3.38, 8.829, 8.918], [7.637, 2.713, 6.41], [5.306, 8.667, 10.565], [5.78, 1.187, 12.509], [1.472, 2.885, 6.47], [0.862, 8.022, 10.089], [7.5, 8.572, 11.815], [6.009, 8.025, 11.882], [0.607, 7.782, 6.603], [0.102, 6.943, 11.043], [0.201, 0.11, 6.724], [8.994, 9.108, 11.845], [6.343, 3.732, 11.809], [2.934, 7.019, 13.089], [7.936, 2.556, 13.483], [3.466, 10.203, 13.223], [1.792, 2.91, 8.062], [9.182, 0.542, 6.413], [5.45, 4.998, 11.37], [8.604, 2.157, 9.694], [9.522, 5.233, 7.823], [7.905, 1.667, 11.063], [3.443, 2.194, 12.772], [10.381, 8.952, 9.159], [7.81, 1.194, 6.909], [5.103, 0.162, 6.946], [3.623, 8.076, 7.492], [10.241, 2.005, 9.654], [8.512, 4.745, 14.9], [5.194, 0.178, 8.553], [0.514, 9.245, 5.889], [6.644, 5.122, 7.496], [0.252, 3.848, 5.997], [9.777, 5.136, 6.235], [4.189, 0.825, 12.325], [2.052, 2.896, 10.792], [8.309, 4.967, 5.514], [6.585, 2.346, 19.804], [4.941, 8.952, 22.12], [4.942, 6.233, 21.936], [1.445, 7.488, 23.517], [1.444, 6.234, 21.936], [3.219, 7.569, 20.138], [8.441, 6.741, 19.876], [4.939, 2.232, 23.509], [6.713, 10.374, 20.275], [3.19, 0.939, 23.874], [8.474, 2.928, 18.27], [6.69, 10.07, 22.406], [-0.308, 4.825, 22.423], [1.439, 3.707, 22.127], [3.218, 8.911, 18.667], [6.688, 3.379, 23.943], [8.438, 2.232, 23.511], [8.441, 3.71, 22.13], [7.032, 8.075, 16.91], [3.096, 3.646, 18.595], [4.709, 2.308, 18.041], [6.69, 8.634, 23.939], [1.435, 0.984, 21.922], [8.445, 6.238, 21.942], [8.438, 0.985, 21.922], [1.443, 8.954, 22.119], [2.974, 3.99, 16.372], [-0.311, 3.379, 23.945], [4.94, 0.981, 21.921], [-0.09, 7.618, 19.79], [3.191, 4.822, 22.416], [1.25, 1.067, 19.774], [1.634, 7.726, 17.921], [4.992, 6.22, 19.829], [3.193, 8.636, 23.938], [1.519, 6.488, 19.914], [7.983, 6.218, 16.19], [-0.419, 4.056, 18.64], [6.736, 5.194, 20.268], [6.479, 7.598, 19.802], [4.942, 7.486, 23.518], [1.25, 2.547, 17.916], [3.032, 2.207, 19.943], [3.177, 4.958, 20.283], [6.688, 0.938, 23.878], [3.194, 6.191, 23.89], [7.249, 0.571, 17.878], [-0.3, 10.324, 20.286], [8.199, 7.642, 14.559], [3.192, 10.07, 22.402], [2.986, 6.672, 15.661], [1.524, 5.169, 18.374], [6.692, 6.191, 23.896], [1.624, 10.174, 18.304], [8.442, 8.957, 22.128], [-0.268, 2.459, 19.984], [8.464, 1.251, 19.698], [4.942, 3.706, 22.124], [-0.301, 6.191, 23.899], [1.438, 2.232, 23.51], [9.645, 11.089, 18.054], [4.888, 1.094, 19.775], [4.618, 5.877, 16.522], [5.945, 6.544, 15.223], [-0.307, 10.072, 22.404], [-0.314, 0.937, 23.879], [8.444, 7.489, 23.524], [-0.154, 9.057, 18.128], [6.691, 4.824, 22.421], [9.981, 7.443, 16.512], [3.189, 3.38, 23.939], [-0.304, 8.635, 23.938], [1.189, 3.119, 16.0], [8.456, 0.784, 16.435], [6.555, 4.867, 16.812], [1.491, 8.946, 14.73], [4.503, 7.254, 17.961], [-0.344, 5.156, 20.298], [9.785, 2.274, 15.432], [6.496, 3.278, 17.98], [3.229, 8.579, 14.221], [3.196, 10.243, 20.281], [9.994, 8.588, 14.546], [7.411, 2.471, 16.008], [1.182, 6.37, 16.454], [5.383, 8.556, 13.278], [7.327, 10.326, 15.284], [8.536, 8.65, 18.918], [0.647, 6.351, 14.364], [9.799, 9.865, 16.099], [4.738, 4.783, 18.334], [4.869, 10.022, 18.376], [4.401, 8.956, 15.596], [2.018, 4.287, 13.337], [0.075, 4.64, 16.483], [6.379, 8.562, 15.047], [6.66, 9.158, 18.561]]}, "run_times": ["melt and quench of 2 cells with the learned potential PET-MAD, 64 runs (169 atoms): 3,264 to 5,570 s each on 4 vCPUs (AMD EPYC, Intel Xeon).", "r²SCAN relaxation, 126 runs (169 atoms): 157 to 1,310 s each on 16 vCPUs (AMD EPYC, Intel Xeon).", "HSE06 single point, 3 runs (169 atoms): 434 to 859 s each on 16 vCPUs (AMD EPYC, Intel Xeon)."]}